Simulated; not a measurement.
{"formula": "BaB2Se6", "space_group": "Cmce", "property": "effective masses", "method": {"name": "r²SCAN without spin–orbit coupling or phonons, as the bare bands' conductivity masses, averaged over each edge's carriers at 300 K", "program": "The DFT code and BoltzTraP2 26.3.1", "known_error": "In our tests against HSE06 with spin–orbit coupling, r²SCAN's mean masses were 8% off for the electrons of 12 semiconductors and 13% off for the holes of nine, which were mostly too light."}, "notes": ["A carrier's mass is the harmonic mean over directions.", "The distance to the next band is the least at one k-point, among the states within 0.1 eV of the edge.", "Coordinates of k are in the reciprocal axes of the conventional cell.", "The remaining notes are on the crystal's structure and ground state.", "The gap in r²SCAN is typically 20 to 30% too narrow, by our tests."], "structure": {"cell": {"a": 11.398, "b": 7.715, "c": 10.515}, "sites": [["Ba", "4a", 0, 0, 0], ["B", "8d", 0.3867, 0, 0], ["Se", "8f", 0, 0.0993, 0.3634], ["Se", "16g", 0.208, 0.1853, 0.5921]], "relaxed_in": "r²SCAN", "starting_structure": "a measured one from the Crystallography Open Database"}, "values": {"electron_mass_mₑ": 1.4, "electron_masses_by_direction_mₑ": {"along b": 1.1, "along c": 1.1, "along a": 3.6}, "electron_density_of_states_mass_mₑ": 2.9, "effective_density_of_conduction_states_at_300_K_per_cm3": 1.2e+20, "conduction_bottom_at": "near k = (0.56, 0, 0)", "distance_to_the_next_conduction_band_eV": 0.07, "hole_mass_mₑ": 0.78, "hole_masses_by_direction_mₑ": {"along c": 0.51, "along a": 0.86, "along b": 1.4}, "hole_density_of_states_mass_mₑ": 0.78, "effective_density_of_valence_states_at_300_K_per_cm3": 1.7e+19, "valence_top_at": "zone-boundary point k = (1, 0, 0)", "distance_to_the_next_valence_band_eV": 0.32}, "ground_state": {"method": "r²SCAN", "program": "dft", "energy_above_hull_meV_per_atom": 4, "magnetic_order": "none"}, "run_times": {"this_property": ["r²SCAN single point with band energies, 5 runs (18 atoms, 24 k-points): from 11 s (bands at 32 k-points) to 35 s (bands at 320 k-points) on 16 vCPUs (AMD EPYC), summing to 2.4 min.", "r²SCAN single point with band energies (18 atoms, 24 k-points, bands at 1 k-point): 12 s on 4 vCPUs (AMD EPYC).", "BoltzTraP2, band interpolation and Boltzmann transport (18 atoms, 6 bands, 431 irreducible k-points): 4 s on 4 vCPUs (AMD EPYC).", "Together these used 39 vCPU-minutes."]}}